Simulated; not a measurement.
{"material": "amorphous Sc₀.₆Zr₀.₄O₁.₇ on monolayer MoS₂", "family": "amorphous insulators on monolayer channels", "design": {"channel": "MoS2", "host": "Sc", "guest": "Zr", "share": 0.4, "nitrogen": 0}, "what": "one periodic stack of amorphous Sc₀.₆Zr₀.₄O₁.₇ and monolayer MoS₂, with two interfaces", "formula": "Mo12Sc26Zr17H8O77S24", "method": "A stack is periodic, with one perfect trigonal prismatic sheet of 12 formula units between the two faces of a film of the insulator. The film was melted and quenched alone by the learned potential PET-MAD, with every mass set to 25 u, and four hydrogens on each face, which extra anions balance (two H₂O in an oxide). Restraints kept it within 21 Å, the anions apart, and each hydrogen on an anion near its face. That potential, with D3's dispersion, laid the sheet on the film and set the stack's height. Then r²SCAN+rVV10 relaxed its atoms for up to about eight steps at Γ, and r²SCAN at one other k-point lined up the sheet and the film's middle by the potentials at their atoms. The insulator's edges are medians over 6 cells of the glass alone, which PET-MAD quenched and r²SCAN relaxed. They are from PBE0 with 1/ε∞ of exact exchange, in one snapshot of PET-MAD's zero-point and 300 K vibrations. The sheet is cut from the 2H crystal, as r²SCAN+rVV10 relaxes that. Its edges are the free sheet's in HSE06, each moved as spin–orbit coupling moves r²SCAN's. The code is our DFT code, but for the crystal, the spin–orbit shifts and the glass's ε∞, which are VASP's.", "check_against_measurements": {"summary": "This method failed its check, against 20 barriers for holes by photoemission on MoS₂ and WS₂ of one or more layers. A change of insulator was 1.31 eV off (root mean square), where 0.5 was allowed and predicting no change gives 1.28. The values were 1.0 eV off, and the worst, one each of TiO₂ and ZnO, 2.5 eV. Three changes of channel on silica were 0.95 eV off, against 0.57. Six conduction edges by internal photoemission were from 0.4 eV too low to 1.4 eV too high. These figures are from before hydrogen was tethered to the anions in the melt. The channel's gap, which the barrier for electrons subtracts, is unchecked, as are the density, the permittivity and the bonds.", "properties": {}}, "caveats": ["The barriers rest on the dipoles of the film's faces, which the potential and the assumed amount of hydrogen set, and the standard errors leave that out. The potential feels no long-range field, and nothing keeps a film unpolarised. So a stack's barriers are for the film's middle, between faces whose own can differ by 2 eV. An insulator that is grown on a sheet may meet it quite differently, and its screening of the sheet's gap isn't included.", "A stack has a gap if r²SCAN gives it over 0.3 eV at its one k-point. The others are averaged in, and the mean is unsound if they are the majority.", "By our own rule, a cell is partly crystallised if its cations' strongest Bragg peak is over half a perfect crystal's. Glassy ones have 0.15 to 0.4 of it, and some lie between.", "The hybrid's gaps of these glasses can miss those of real films by about 2 eV either way. Silica's is 9.9 eV against a measured 8.9 (Afanas'ev and Stesmans, 2000).", "The quick quench leaves defects in some films, such as molecules of water, or silicon with under four anions."], "this_stack": {"electron_barrier_ev": 2.043, "hole_barrier_ev": 1.505, "r2scan_gap_at_one_k_point_ev": 2.084}, "mean_of_all_stacks": {"electron_barrier_ev": 2.392, "hole_barrier_ev": 1.156, "percent_with_a_gap": 100.0}, "partly_crystallised": false, "strongest_bragg_peak_of_the_cations": 0.326, "closest_pair_across_without_hydrogen": {"atoms": "S–O", "angstrom": 2.81}, "hydrogens_on_no_anion": 0, "oxygens_with_two_or_more_hydrogens": 0, "quench_ps": 14.4, "structure_from_learned_potential": {"lattice_angstrom": [[11.0, 0.0, 0.0], [-5.5, 9.526, 0.0], [0.0, 0.0, 23.533]], "sites_fractional": [["Mo", 0.1809, 0.6594, 0.0536], ["S", 0.8447, 0.326, 0.9887], ["S", 0.8446, 0.3251, 0.1208], ["Mo", 0.3457, 0.9942, 0.0545], ["S", 0.0117, 0.66, 0.989], ["S", 0.0158, 0.6583, 0.1201], ["Mo", 0.1791, 0.1594, 0.0552], ["S", 0.8464, 0.8257, 0.9904], ["S", 0.8461, 0.8263, 0.122], ["Mo", 0.3449, 0.4913, 0.0537], ["S", 0.0116, 0.1579, 0.9891], ["S", 0.0128, 0.161, 0.1215], ["Mo", 0.5115, 0.8257, 0.0549], ["S", 0.1787, 0.4917, 0.9874], ["S", 0.1798, 0.4928, 0.1194], ["Mo", 0.5114, 0.3252, 0.0552], ["S", 0.1778, 0.9927, 0.9891], ["S", 0.1804, 0.994, 0.1216], ["Mo", 0.6786, 0.6589, 0.0559], ["S", 0.3453, 0.3243, 0.9887], ["S", 0.3453, 0.327, 0.1208], ["Mo", 0.8457, 0.9929, 0.0559], ["S", 0.5138, 0.6597, 0.9887], ["S", 0.5083, 0.6567, 0.1202], ["Mo", 0.6778, 0.1603, 0.0549], ["S", 0.3469, 0.8277, 0.9881], ["S", 0.3456, 0.8279, 0.1199], ["Mo", 0.845, 0.4913, 0.0552], ["S", 0.512, 0.1604, 0.9889], ["S", 0.5116, 0.1594, 0.1211], ["Mo", 0.0138, 0.8272, 0.0559], ["S", 0.6785, 0.4928, 0.9895], ["S", 0.6788, 0.4921, 0.1216], ["Mo", 0.0118, 0.3256, 0.0544], ["S", 0.6789, 0.9938, 0.9903], ["S", 0.6775, 0.9939, 0.1209], ["O", 0.7248, 0.3165, 0.4402], ["O", 0.0175, 0.8796, 0.3993], ["Zr", 0.7648, 0.4442, 0.5155], ["O", 0.7358, 0.9979, 0.4417], ["O", 0.3781, 0.9883, 0.578], ["Sc", 0.0073, 0.7946, 0.3162], ["O", 0.0231, 0.7331, 0.7194], ["Sc", 0.2071, 0.6337, 0.3866], ["Sc", 0.4644, 0.223, 0.5488], ["O", 0.5621, 0.0488, 0.382], ["O", 0.871, 0.2917, 0.3429], ["Sc", 0.0994, 0.1254, 0.5176], ["Zr", 0.9717, 0.7801, 0.4879], ["O", 0.2984, 0.6734, 0.228], ["Zr", 0.223, 0.3243, 0.6251], ["O", 0.0118, 0.4315, 0.2337], ["Sc", 0.3881, 0.9669, 0.3324], ["O", 0.0238, 0.1489, 0.5972], ["O", 0.6095, 0.9461, 0.7867], ["O", 0.6295, 0.7097, 0.7504], ["O", 0.0713, 0.2815, 0.6948], ["O", 0.617, 0.4755, 0.7225], ["O", 0.8373, 0.5463, 0.6616], ["Zr", 0.6752, 0.3485, 0.6734], ["O", 0.3654, 0.629, 0.4325], ["O", 0.5065, 0.9011, 0.4896], ["Zr", 0.3007, 0.8705, 0.5058], ["Zr", 0.5769, 0.0441, 0.6098], ["Sc", 0.8984, 0.2408, 0.5751], ["O", 0.0282, 0.9647, 0.2655], ["O", 0.944, 0.6802, 0.2408], ["O", 0.8355, 0.654, 0.5522], ["O", 0.8441, 0.1112, 0.2532], ["O", 0.0764, 0.9086, 0.6186], ["O", 0.0969, 0.7287, 0.5331], ["Sc", 0.6544, 0.6064, 0.5977], ["O", 0.2778, 0.1941, 0.5818], ["O", 0.7996, 0.0016, 0.7032], ["O", 0.2539, 0.8428, 0.418], ["O", 0.4298, 0.1153, 0.4681], ["O", 0.6773, 0.8978, 0.3324], ["O", 0.9261, 0.4319, 0.5473], ["Sc", 0.5279, 0.8285, 0.4055], ["O", 0.9507, 0.1052, 0.3584], ["O", 0.162, 0.973, 0.4986], ["Sc", 0.3294, 0.3982, 0.3235], ["O", 0.815, 0.7731, 0.3255], ["O", 0.3069, 0.416, 0.789], ["Zr", 0.1632, 0.6524, 0.7348], ["O", 0.2957, 0.6852, 0.5373], ["O", 0.0472, 0.6232, 0.335], ["O", 0.7804, 0.2373, 0.6464], ["Sc", 0.1316, 0.9105, 0.771], ["O", 0.6507, 0.807, 0.2194], ["Sc", 0.0157, 0.7073, 0.6178], ["O", 0.3607, 0.6566, 0.7139], ["O", 0.1831, 0.0915, 0.8211], ["O", 0.1502, 0.4542, 0.6037], ["Sc", 0.0363, 0.2729, 0.414], ["O", 0.4981, 0.1884, 0.6407], ["Sc", 0.2257, 0.045, 0.419], ["Zr", 0.511, 0.0616, 0.771], ["O", 0.6883, 0.4495, 0.3518], ["Sc", 0.1285, 0.4887, 0.5162], ["O", 0.8692, 0.5915, 0.4479], ["O", 0.1629, 0.185, 0.4361], ["O", 0.3252, 0.0246, 0.7323], ["O", 0.5263, 0.9894, 0.6906], ["Zr", 0.0068, 0.2899, 0.2813], ["O", 0.3179, 0.2972, 0.696], ["Zr", 0.7983, 0.9414, 0.7988], ["Zr", 0.8459, 0.9205, 0.3963], ["O", 0.282, 0.412, 0.5206], ["O", 0.7446, 0.0391, 0.5672], ["O", 0.9024, 0.8337, 0.7827], ["O", 0.6458, 0.724, 0.4202], ["O", 0.2079, 0.8666, 0.2775], ["O", 0.7724, 0.912, 0.8796], ["O", 0.1652, 0.4096, 0.3467], ["Zr", 0.1567, 0.2245, 0.7619], ["O", 0.4506, 0.4309, 0.3923], ["O", 0.5321, 0.8284, 0.6175], ["O", 0.0557, 0.4764, 0.434], ["O", 0.9995, 0.2505, 0.4991], ["O", 0.4804, 0.5814, 0.2981], ["Sc", 0.6355, 0.5999, 0.3514], ["Sc", 0.8743, 0.22, 0.7229], ["O", 0.6493, 0.2091, 0.5425], ["Zr", 0.4491, 0.5234, 0.4737], ["Sc", 0.2762, 0.0612, 0.6535], ["O", 0.4276, 0.5268, 0.6367], ["O", 0.9488, 0.1494, 0.7921], ["O", 0.5471, 0.3947, 0.4863], ["Sc", 0.5333, 0.2976, 0.4059], ["O", 0.3675, 0.1408, 0.3553], ["O", 0.1935, 0.272, 0.2584], ["O", 0.5241, 0.9868, 0.2709], ["Sc", 0.107, 0.632, 0.247], ["Sc", 0.6284, 0.1094, 0.4644], ["O", 0.5819, 0.6664, 0.5332], ["O", 0.9954, 0.4493, 0.7563], ["O", 0.6852, 0.2444, 0.7479], ["Sc", 0.6871, 0.8796, 0.516], ["Zr", 0.4453, 0.5131, 0.7289], ["O", 0.8925, 0.9187, 0.4927], ["Sc", 0.5834, 0.8471, 0.7055], ["Sc", 0.7028, 0.0897, 0.3176], ["Sc", 0.818, 0.9159, 0.2617], ["O", 0.1922, 0.7067, 0.6498], ["Zr", 0.8035, 0.6733, 0.7233], ["Sc", 0.8697, 0.4601, 0.3826], ["O", 0.3831, 0.7722, 0.3406], ["O", 0.4593, 0.1065, 0.8459], ["O", 0.627, 0.4152, 0.5887], ["Sc", 0.9485, 0.9809, 0.6522], ["Zr", 0.4818, 0.77, 0.2632], ["O", 0.7872, 0.7664, 0.653], ["O", 0.1013, 0.044, 0.7102], ["O", 0.219, 0.7863, 0.7938], ["Zr", 0.3353, 0.6571, 0.6171], ["H", 0.2205, 0.2736, 0.2191], ["H", 0.8527, 0.6118, 0.2273], ["H", 0.2096, 0.9265, 0.2471], ["H", 0.0994, 0.0627, 0.2679], ["H", 0.7194, 0.9293, 0.9077], ["H", 0.2732, 0.1224, 0.8394], ["H", 0.4709, 0.117, 0.8864], ["H", 0.9395, 0.4489, 0.7878]]}, "structure_after_r2scan": {"lattice_angstrom": [[11.0, 0.0, 0.0], [-5.5, 9.526, 0.0], [0.0, 0.0, 23.533]], "sites_fractional": [["Mo", 0.2321, 0.6695, 0.0513], ["S", 0.8971, 0.3376, 0.9846], ["S", 0.896, 0.3343, 0.1175], ["Mo", 0.397, 0.003, 0.051], ["S", 0.0639, 0.6701, 0.9861], ["S", 0.0666, 0.6685, 0.1186], ["Mo", 0.23, 0.1688, 0.0515], ["S", 0.8984, 0.8362, 0.9856], ["S", 0.8953, 0.8365, 0.1186], ["Mo", 0.3956, 0.5012, 0.0501], ["S", 0.0635, 0.1688, 0.9848], ["S", 0.0637, 0.1703, 0.1178], ["Mo", 0.5645, 0.8367, 0.0506], ["S", 0.2293, 0.5027, 0.9841], ["S", 0.2306, 0.5015, 0.1171], ["Mo", 0.5634, 0.3363, 0.0513], ["S", 0.2283, 0.001, 0.9854], ["S", 0.2315, 0.0034, 0.1185], ["Mo", 0.7304, 0.6695, 0.0515], ["S", 0.396, 0.3339, 0.9845], ["S", 0.3965, 0.3365, 0.1175], ["Mo", 0.8968, 0.0029, 0.0514], ["S", 0.5637, 0.6683, 0.9847], ["S", 0.5607, 0.6671, 0.1163], ["Mo", 0.7303, 0.1703, 0.0507], ["S", 0.3972, 0.8365, 0.9843], ["S", 0.3999, 0.838, 0.1167], ["Mo", 0.8973, 0.5025, 0.0521], ["S", 0.5629, 0.17, 0.9846], ["S", 0.5637, 0.1696, 0.1175], ["Mo", 0.0635, 0.836, 0.0529], ["S", 0.7314, 0.5032, 0.9854], ["S", 0.7298, 0.5026, 0.1181], ["Mo", 0.0633, 0.3362, 0.0508], ["S", 0.7318, 0.0051, 0.985], ["S", 0.7297, 0.0041, 0.1169], ["O", 0.7086, 0.3166, 0.4412], ["O", 0.0057, 0.8793, 0.4018], ["Zr", 0.7431, 0.4384, 0.5174], ["O", 0.7208, 0.9957, 0.4438], ["O", 0.3556, 0.9781, 0.5806], ["Sc", 0.9979, 0.7976, 0.318], ["O", 0.0076, 0.7262, 0.7173], ["Sc", 0.1993, 0.6394, 0.3856], ["Sc", 0.4436, 0.2196, 0.5485], ["O", 0.5525, 0.0507, 0.3812], ["O", 0.8424, 0.3006, 0.3358], ["Sc", 0.0711, 0.0958, 0.5251], ["Zr", 0.9537, 0.7708, 0.4892], ["O", 0.292, 0.6865, 0.2233], ["Zr", 0.1948, 0.3036, 0.636], ["O", 0.023, 0.4392, 0.237], ["Sc", 0.3776, 0.9729, 0.3307], ["O", 0.0008, 0.1349, 0.604], ["O", 0.5922, 0.9414, 0.7881], ["O", 0.6159, 0.707, 0.7532], ["O", 0.0525, 0.2806, 0.7006], ["O", 0.5992, 0.4676, 0.7256], ["O", 0.8175, 0.5356, 0.6632], ["Zr", 0.6545, 0.3393, 0.6747], ["O", 0.3681, 0.6562, 0.4287], ["O", 0.4959, 0.906, 0.4932], ["Zr", 0.288, 0.8625, 0.5072], ["Zr", 0.5603, 0.0393, 0.6095], ["Sc", 0.8873, 0.2352, 0.5774], ["O", 0.0227, 0.9732, 0.2695], ["O", 0.9365, 0.6864, 0.239], ["O", 0.819, 0.6475, 0.5546], ["O", 0.8466, 0.1187, 0.2572], ["O", 0.0538, 0.8938, 0.6174], ["O", 0.0784, 0.7037, 0.5304], ["Sc", 0.6291, 0.5982, 0.5989], ["O", 0.2569, 0.1906, 0.5843], ["O", 0.7834, 0.9941, 0.7061], ["O", 0.2449, 0.8444, 0.4187], ["O", 0.4155, 0.1124, 0.47], ["O", 0.6805, 0.9153, 0.3329], ["O", 0.9032, 0.4253, 0.5524], ["Sc", 0.5247, 0.8409, 0.4018], ["O", 0.9586, 0.1323, 0.369], ["O", 0.1464, 0.9547, 0.5031], ["Sc", 0.327, 0.4179, 0.3187], ["O", 0.8088, 0.7821, 0.3263], ["O", 0.2851, 0.4147, 0.7949], ["Zr", 0.1421, 0.6408, 0.736], ["O", 0.2897, 0.6846, 0.5399], ["O", 0.0354, 0.6285, 0.3355], ["O", 0.7613, 0.2298, 0.6486], ["Sc", 0.1148, 0.9034, 0.7698], ["O", 0.6451, 0.8225, 0.2177], ["Sc", 0.9929, 0.6894, 0.6181], ["O", 0.3445, 0.6501, 0.7151], ["O", 0.1711, 0.0841, 0.821], ["O", 0.1489, 0.4378, 0.5974], ["Sc", 0.0796, 0.2981, 0.4302], ["O", 0.4774, 0.1815, 0.6409], ["Sc", 0.2184, 0.0374, 0.4234], ["Zr", 0.4904, 0.0506, 0.7708], ["O", 0.6774, 0.4558, 0.3538], ["Sc", 0.1039, 0.5088, 0.5186], ["O", 0.8482, 0.5866, 0.4494], ["O", 0.1606, 0.1718, 0.4494], ["O", 0.3059, 0.0086, 0.7296], ["O", 0.5136, 0.9846, 0.6907], ["Zr", 0.9991, 0.2979, 0.2906], ["O", 0.3048, 0.3003, 0.7052], ["Zr", 0.7767, 0.9283, 0.8002], ["Zr", 0.8453, 0.9392, 0.3981], ["O", 0.2427, 0.4286, 0.4881], ["O", 0.7285, 0.0352, 0.5691], ["O", 0.8913, 0.8343, 0.7784], ["O", 0.6356, 0.7271, 0.42], ["O", 0.1965, 0.8702, 0.2777], ["O", 0.7341, 0.8604, 0.878], ["O", 0.1674, 0.4274, 0.3498], ["Zr", 0.141, 0.2216, 0.7687], ["O", 0.4386, 0.4372, 0.3888], ["O", 0.5172, 0.8209, 0.619], ["O", 0.0439, 0.4837, 0.4352], ["O", 0.9758, 0.2316, 0.5031], ["O", 0.4799, 0.6009, 0.2965], ["Sc", 0.6313, 0.6101, 0.3511], ["Sc", 0.8502, 0.2095, 0.727], ["O", 0.628, 0.205, 0.5432], ["Zr", 0.4388, 0.5362, 0.467], ["Sc", 0.2578, 0.0412, 0.6507], ["O", 0.4151, 0.5183, 0.6403], ["O", 0.9279, 0.1369, 0.796], ["O", 0.5259, 0.3923, 0.4868], ["Sc", 0.5191, 0.3012, 0.4063], ["O", 0.3556, 0.1409, 0.3582], ["O", 0.1829, 0.2732, 0.2623], ["O", 0.5138, 0.9962, 0.2682], ["Sc", 0.0989, 0.6379, 0.2458], ["Sc", 0.6169, 0.1111, 0.4647], ["O", 0.5592, 0.6606, 0.5342], ["O", 0.9733, 0.4424, 0.7603], ["O", 0.6644, 0.2344, 0.7499], ["Sc", 0.6686, 0.8757, 0.5172], ["Zr", 0.4277, 0.5088, 0.7345], ["O", 0.8775, 0.9129, 0.4959], ["Sc", 0.5693, 0.8412, 0.7052], ["Sc", 0.6908, 0.1007, 0.3137], ["Sc", 0.8115, 0.9219, 0.2625], ["O", 0.1647, 0.678, 0.6488], ["Zr", 0.7849, 0.6627, 0.7244], ["Sc", 0.8579, 0.4615, 0.384], ["O", 0.3729, 0.7808, 0.3367], ["O", 0.4251, 0.1026, 0.8432], ["O", 0.6068, 0.4091, 0.59], ["Sc", 0.929, 0.9662, 0.6568], ["Zr", 0.4724, 0.7813, 0.2598], ["O", 0.7629, 0.7542, 0.6549], ["O", 0.095, 0.0493, 0.7077], ["O", 0.1988, 0.7785, 0.7936], ["Zr", 0.3231, 0.6447, 0.6189], ["H", 0.1918, 0.2659, 0.2218], ["H", 0.8438, 0.615, 0.2278], ["H", 0.1917, 0.931, 0.249], ["H", 0.0933, 0.0717, 0.2725], ["H", 0.6556, 0.8059, 0.9028], ["H", 0.2637, 0.1079, 0.8367], ["H", 0.4597, 0.1246, 0.8816], ["H", 0.9245, 0.4421, 0.7945]]}, "definitions": "The barrier for holes is the channel's valence edge less the insulator's, and that for electrons is the insulator's conduction edge less the channel's. By our own rule, the glass's valence edge passes over one filled level for every 20 anions, which in oxides usually puts it 0.2 to 0.7 eV under the highest, and with nitrogen can put it further. Its conduction edge passes over up to as many empty levels that are spread over fewer than ten atoms.", "run_times": ["r²SCAN and HSE06 on the channel in our DFT code, 2 runs (3 to 12 atoms): 8 to 30 s each on 16 vCPUs (AMD EPYC, Intel Xeon).", "melt, quench and vibrations of the glass with PET-MAD, 6 runs (108 atoms): 1,836 to 2,384 s each on 4 vCPUs (AMD EPYC).", "r²SCAN relaxation of the glass in our DFT code, 6 runs (108 atoms): 117 to 609 s each on 16 vCPUs (AMD EPYC, Intel Xeon).", "levels of the glass in our DFT code, once with HSE06 and twice with dielectric-dependent PBE0, 6 runs (108 atoms): 247 to 283 s each on 16 vCPUs (AMD EPYC).", "melt and quench of the film with PET-MAD, 16 runs (128 atoms): 1,323 to 2,330 s each on 4 vCPUs (AMD EPYC).", "relaxation of the sheet on the film with PET-MAD and D3, 16 runs (164 atoms): 304 to 668 s each on 4 vCPUs (AMD EPYC).", "r²SCAN+rVV10 relaxation of the stack in our DFT code, 16 runs (164 atoms): 57 to 151 s each on 16 vCPUs (AMD EPYC, Intel Xeon)."]}